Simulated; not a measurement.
{"formula": "Ni4In", "space_group": "I4/m", "property": "magnetic ground state among collinear orders", "method": {"name": "r²SCAN", "program": "dft", "known_error": "On metals of V to Ni other than oxides and halides in our tests, it told rightly whether a magnet has a net moment or is an antiferromagnet in 82 of 96, made strong magnets' net moments 14% too large on average, and gave moments to 13 of 22 that have no magnetic order. Its competing phases and elements may have used any of our builds. Put on one zero, their energies agreed within 0.13 meV per atom in nine of ten, but about one magnetic run in fifty ended in another state."}, "notes": ["The moments are spins alone, and a site's is that within a sphere whose radius is about 0.4 of its atom's shortest bond.", "Moments that are too large can reverse the polarisation's sign, as they do in iron.", "In our tests r²SCAN made most magnetic metals' net moments too large, a few by over half. A weak moment can be several times too large, and even a large one may not be real."], "caution": "Some of these results are doubtful; see the notes after them.", "values": {"magnetic_order": "ferromagnetic", "kind_of_order_is_decided_in_this_method": true, "net_moment_μB_per_formula_unit": 1.59, "magnetisation_T": 0.3, "site_moments_μB": {"Ni": 0.45}, "spin_polarisation_at_fermi_level_percent": -58, "list_of_orders": [{"order": "parallel spins", "energy_meV_per_magnetic_atom": 0}, {"order": "spins opposed in half of the Ni–Ni pairs at 2.50 Å, none at 2.66 Å and half at 2.72 Å (0.2 μB on Ni)", "energy_meV_per_magnetic_atom": 15.2}, {"order": "spins opposed in half of the Ni–Ni pairs at 2.72 Å (0.3 μB on only half of the Ni)", "energy_meV_per_magnetic_atom": 15.2}, {"order": "spins opposed in none of the Ni–Ni pairs at 2.50 Å, all at 2.66 Å and all at 2.72 Å (0.2 μB on Ni)", "energy_meV_per_magnetic_atom": 16.8}]}, "structure": {"cell": {"a": 5.774, "c": 3.678}, "sites": [["Ni", "8h", 0.1868, 0.4113, 0], ["In", "2a", 0, 0, 0]], "relaxed_in": "r²SCAN", "starting_structure": "a calculated one from the Alexandria database"}, "ground_state": {"method": "r²SCAN", "program": "dft", "energy_above_hull_meV_per_atom": 86}, "notes_on_the_results": {"notes": ["By their coarse meshes of k-points, the list's energies can be several meV off.", "The polarisation is averaged over about 0.1 eV, and is negative since it favours the minority spin.", "DFT often gives a metal weak moments that the real one lacks, so this one's may not be real.", "This is the lowest state found from 11 collinear starts. The list's distances and energies, per Ni, are from rougher runs with fewer k-points, on the structure relaxed from parallel spins. With the two compared states relaxed and with the full k-points, the best other state (spins opposed in half of the pairs at 2.72 Å) lies 13.4 meV per Ni higher. The list leaves out the state without moments, which lies at +16.8."]}}